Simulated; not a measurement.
{"formula": "SrAgScS3", "space_group": "P2_1/m", "property": "relaxed structure and formation energy", "method": {"name": "r²SCAN", "program": "dft", "known_error": "On compounds other than oxides and halides in our tests, it missed measured formation enthalpies by 0.06 eV per atom and volumes by 1.6% on average. Its competing phases and elements may have used any of our builds. Put on one zero, their energies agreed within 0.13 meV per atom in nine of ten, but about one magnetic run in fifty ended in another state."}, "notes": ["A learned potential took the relaxation's first steps, and DFT finished it. No distortion of lower symmetry was looked for, except any that an order of spins or orbitals brings, so the crystal may be unstable against one.", "The hull is built from a list of measured and predicted phases of these elements, in the same method. Most of those were relaxed by a learned potential and then loosely by DFT, which in a few left the potential's cell as it was.", "In our tests the cohesive energies of 22 transition metals missed by 0.4 eV per atom on average, and a compound carries its elements' errors in proportion.", "A label such as S1 counts that element's sites, in the structure's order.", "Our list of phases has no other structure of this formula, so none was compared.", "r²SCAN puts Cu's and Ag's filled d levels too high, so such a compound's gap is typically 0.6 to 1.1 eV too narrow, and can close."], "structure": {"cell": {"a": 7.842, "b": 3.927, "c": 8.855, "beta": 106.18}, "sites": [["Ag", "2e", 0.1014, 0.25, 0.091], ["Sr", "2e", 0.2164, 0.25, 0.7491], ["Sc", "2e", 0.6764, 0.25, 0.6573], ["S", "2e", 0.1045, 0.25, 0.3717], ["S", "2e", 0.5519, 0.25, 0.3556], ["S", "2e", 0.7226, 0.25, 0.9664]], "relaxed_in": "r²SCAN", "before_relaxation": {"source": "a calculated one from the Alexandria database", "space_group": "P2_1/m", "cell": {"a": 7.87, "b": 3.938, "c": 8.88, "beta": 105.92}, "sites": [["Ag", "2e", 0.103, 0.25, 0.0934], ["Sr", "2e", 0.214, 0.25, 0.7481], ["Sc", "2e", 0.6756, 0.25, 0.6573], ["S", "2e", 0.1058, 0.25, 0.3739], ["S", "2e", 0.5523, 0.25, 0.3554], ["S", "2e", 0.7221, 0.25, 0.967]]}}, "values": {"formation_energy_eV_per_atom": -1.746, "energy_above_hull_meV_per_atom": 45, "cohesive_energy_eV_per_atom": 4.67, "band_gap_eV": 0.99, "gap_is_direct": false, "least_direct_gap_eV": 1.09, "density_g_per_cm3": 4.27, "volume_Å3_per_atom": 21.82, "magnetic_order": "none", "dimensions_of_bonding": 3, "is_polar": false, "nearest_neighbours_Å": {"Ag–S": 2.48, "Sc–S": 2.58, "Sr–S": 2.99}, "neighbours": {"Ag": "4 S (1 at 2.48, 2 at 2.53 and 1 at 2.87 Å), 2 Ag at 2.75 Å and 2 Sc at 3.11 Å", "Sr": "8 S (7 at 2.99 to 3.21 and 1 at 3.90 Å), 3 Ag (1 at 3.39 and 2 at 3.75 Å) and 1 Sc at 3.91 Å", "Sc": "6 S at 2.58 to 2.67 Å and 2 Ag at 3.11 Å [ScS₆ octahedron, angles 84 to 101°]", "S1": "1 Ag at 2.48 Å, 2 Sc at 2.67 Å and 3 Sr (2 at 3.14 and 1 at 3.21 Å)", "S2": "3 Sc (1 at 2.58 and 2 at 2.64 Å) and 2 Sr at 2.99 Å", "S3": "3 Ag (2 at 2.53 and 1 at 2.87 Å), 1 Sc at 2.66 Å and 3 Sr (2 at 3.12 and 1 at 3.90 Å)"}, "shortest_distances_of_other_pairs_Å": {"Sc–Sc": 3.87, "Sr–Sr": 3.93}, "lowest_mixture_of_other_formulas": [{"formula": "SrSc2S4", "space_group": "Pnma", "share_of_atoms": 0.583, "formation_energy_eV_per_atom": -2.312, "structure_is_from": "the Materials Project"}, {"formula": "Ag2S", "space_group": "Cmcm", "share_of_atoms": 0.25, "formation_energy_eV_per_atom": -0.125, "structure_is_from": "the Materials Project"}, {"formula": "SrS", "space_group": "Fm-3m", "share_of_atoms": 0.167, "formation_energy_eV_per_atom": -2.464, "structure_is_from": "the Materials Project"}], "energy_above_that_mixture_meV_per_atom": 45}, "notes_on_the_results": {"notes": ["Through its 4 S, Ag shares edges with 2 Ag, 3 Sr and 2 Sc, and corners with 2 Ag (Ag–S–Ag 102°), 6 Sr and 1 Sc. Through its 8 S, Sr shares faces with 2 Sr and 1 Sc, edges with 3 Ag, 4 Sr and 3 Sc, and corners with 6 Ag and 6 Sc. Through its 6 S, Sc shares a face with 1 Sr, edges with 2 Ag, 3 Sr and 4 Sc, and corners with 1 Ag and 6 Sr.", "The formation energy is relative to fcc Ag, fcc Sr (ferromagnetic in r²SCAN, unlike the real metal; the moments lower that metal by about 8 meV per Sr atom), hcp Sc (ferromagnetic in r²SCAN, unlike the real metal; the moments lower that metal by about 40 meV per Sc atom) and orthorhombic S₈.", "No moments survive from a start with parallel spins.", "The band gap is indirect, from Γ to the zone-boundary point k = (0, 0, 0.5). The least direct gap lies at the zone-boundary point k = (0, 0, 0.5). Here k is in the reciprocal axes of the conventional cell."]}, "run_times": {"relaxation_and_ground_state": ["The learned potential PET-MAD, first guess at the structure, which DFT may not use (12 atoms): 16 s on 4 vCPUs (AMD EPYC).", "r²SCAN single point, 2 runs (12 atoms): 15 s (36 k-points, spin-polarised) and 19 s (150 k-points) on 4 vCPUs (AMD EPYC).", "r²SCAN relaxation (12 atoms, 72 k-points, 6 steps): 11 s on 16 vCPUs (AMD EPYC).", "r²SCAN single point with band energies (12 atoms, 36 k-points, bands at 84 k-points): 11 s on 16 vCPUs (AMD EPYC).", "r²SCAN single point with band energies, 2 runs (12 atoms, 36 k-points): 11 s (bands at 21 k-points) and 12 s (bands at 10 k-points) on 4 vCPUs (AMD EPYC).", "Together these used 11 vCPU-minutes."]}}